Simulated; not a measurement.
{"formula": "AgTi4S8", "space_group": "R-3m", "property": "optical response and colour of a metal", "method": {"name": "r²SCAN", "program": "dft", "known_error": "In our tests on 21 metals, its reflectance near 633 nm missed the measured one by 4 percentage points in the median, but by 19 to 28 in copper, TiN and AuAl₂, and in an earlier test by 38 in VN."}, "notes": ["The spectrum is that of independent particles, without local fields or spin–orbit coupling. The free electrons' damping isn't calculated, but taken as 0.1 eV. The transitions between bands are smeared by 0.1 eV, and their lifetimes, which would smooth peaks and dips, are left out.", "A reflectance is a flat surface's at normal incidence, and the colour is that of its mirror reflection in daylight. They and ε are means over polarisations. The film is free-standing and has that mean ε, and the sunlight is AM1.5G. The sphere is far smaller than the wavelength, and a value for a range is a mean over photon energy. The dip is the lowest clear local minimum from 390 to 750 nm, and its place is only rough.", "The lowest plasmon is taken as the first energy at which ε₁ rises through zero with an ε₂ under 2, or under 5 if that zero is sharp. The strongest peak of energy loss can lie far higher."], "caution": "The crystal's structure or ground state is in some doubt; see the notes after the results.", "values": {"unscreened_plasma_energy_of_free_electrons_eV": 2.01, "least_unscreened_plasma_energy_over_polarisations_eV": 0.48, "polarisation_of_plasmon_and_onset": "across c", "lowest_plasmon_eV": 0.62, "interband_onset_eV": null, "width_of_clear_window_above_plasmon_eV": 0.06, "reflectance_percent": {"450 nm": 24, "550 nm": 33, "633 nm": 36, "650 nm": 36}, "permittivity_at_633_nm": {"ε1": 5.8, "ε2": 8.8}, "dip_in_reflectance": {"wavelength_nm": 440, "reflectance_percent": 24}, "interband_ε2": {"0.5 eV": 0.96, "0.75 eV": 2.0, "1 eV": 7.0, "1.25 eV": 7.1, "1.5 eV": 8.9, "2 eV": 8.7, "3 eV": 4.6, "5 eV": 8.2}, "colour_CIELAB": {"L*": 64, "a*": 1, "b*": 12, "C*": 12}, "sunlight_absorbed_by_an_opaque_piece_percent": 67, "daylight_through_a_10_nm_film_percent": 48, "width_of_hyperbolic_range_eV": 0.26, "absorption_of_a_small_sphere_in_water_um2_per_um3": {"400 to 700 nm": 14, "700 to 1350 nm": 4.3}, "mean_interband_ε2_from_800_to_2500_nm": 5.4}, "structure": {"cell": {"a": 6.859, "c": 19.723}, "sites": [["Ag", "3a", 0, 0, 0], ["Ti", "3b", 0, 0, 0.5], ["Ti", "9d", 0.5, 0, 0.5], ["S", "6c", 0, 0, 0.2382], ["S", "18h", 0.1663, 0.8337, 0.572]], "relaxed_in": "r²SCAN", "starting_structure": "a calculated one from the Alexandria database"}, "ground_state": {"method": "r²SCAN", "program": "dft", "energy_above_hull_meV_per_atom": 24, "magnetic_order": "none"}, "notes_on_the_results": {"notes": ["The free electrons' plasma energy is 2.01 eV (2.4 across c and 0.5 along c). The plasmon is given for light polarised across c, where the crystal conducts best. With the transitions between bands, the lowest plasmon lies at 0.62 eV, where that polarisation's ε₁ rises through zero and ε₂, with the free electrons' part, is 2.9. With such a loss a zero counts only if its width is under a fifth of its energy, and this one's width is 0.07 eV, which depends on the assumed damping. By axis, the lowest plasmons are: 0.62 eV across c and none under 8 eV (a zero at 5.68 eV is too damped) along c.", "Up to 8 eV, the mean ε₂ of the transitions between bands has local peaks of 11 at 1.7 eV and 12 at 4.4 eV. For light polarised across c, the ε₂ of the transitions between bands is already over 1 at 0.3 eV, the lowest energy that is looked at, so no onset is given. It stays under 1 from the plasmon up to 0.68 eV, which is a clear window of 0.06 eV, less than the transitions are smeared by.", "At 633 nm, depending on the polarisation, it reflects 39% across c and 30% along c, a contrast of 9 points.", "Between 0.5 and 5 eV, a small sphere of it in water absorbs with its most prominent peak at 0.58 eV, where its cross-section for each volume is 12 μm² per μm³ and ε is −3.5 + 3.5i for the polarisation that absorbs most. By 5 eV that cross-section has risen further, to 57. The sphere's plasmon needs ε₁ near −3.5 and a small ε₂.", "From 0.32 eV to 0.58 eV the crystal is hyperbolic: ε₁ is negative for one polarisation and positive for another, and in both larger in size than ε₂. The loss matters least at 0.40 eV, where ε is −27 + 11i across c and 5.4 + 2.0i along c. Its lower end is set by the positive ε₁, and just beyond it ε is 4.4 + 4.4i along c. Its upper end is set by the negative ε₁, and just beyond it ε is −2.6 + 3.3i across c.", "The remaining notes are on the crystal's structure and ground state.", "Another structure of this formula, one built by analogy with a form of LiTi₄S₈, in space group C2/m, lies 24 meV per atom below the crystal."]}, "run_times": {"this_property": ["r²SCAN single point with independent-particle optics (13 atoms, 245 k-points, 157 bands, k·p interpolation between the k-points): 1.7 min on 4 vCPUs (AMD EPYC)."]}}